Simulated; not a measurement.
{"formula": "MgAl2Si6O16", "space_group": "P1", "property": "band gap under pressure", "method": {"name": "r²SCAN, from cells of slightly less and more volume with the shape and atoms relaxed, at 0 K", "program": "dft", "known_error": "In our tests of r²SCAN on nine mostly stiff crystals without moments, the gap's dE/d ln V was on average 1.0 eV from the measured one and its dE/dP 7 meV per GPa, though a soft crystal's error per GPa can be many times that."}, "notes": ["The remaining notes are on the crystal's structure and ground state.", "The gap in r²SCAN is typically 20 to 30% too narrow, by our tests."], "structure": {"cell": {"a": 5.103, "b": 8.197, "c": 8.265, "alpha": 88.02, "beta": 89.12, "gamma": 85.61}, "sites": [["Mg", "1a", -0.0093, -0.0064, 0.0057], ["Al", "1a", 0.0727, 0.0368, 0.6625], ["Al", "1a", 0.7637, 0.7348, 0.1913], ["Si", "1a", 0.1948, 0.4015, 0.5255], ["Si", "1a", 0.2683, 0.2539, 0.189], ["Si", "1a", 0.267, 0.8916, 0.3342], ["Si", "1a", 0.5765, 0.8895, 0.831], ["Si", "1a", 0.7009, 0.5427, 0.6767], ["Si", "1a", 0.765, 0.3877, 0.029], ["O", "1a", 0.0564, 0.8386, 0.2008], ["O", "1a", 0.1326, 0.2325, 0.6097], ["O", "1a", 0.1253, 0.9094, 0.5055], ["O", "1a", 0.2293, 0.3823, 0.3297], ["O", "1a", 0.2721, 0.9643, 0.8332], ["O", "1a", 0.343, 0.071, 0.2556], ["O", "1a", 0.4622, 0.464, 0.593], ["O", "1a", 0.4892, 0.3058, 0.0601], ["O", "1a", 0.5293, 0.7732, 0.3385], ["O", "1a", 0.6112, 0.7278, 0.7257], ["O", "1a", 0.6708, 0.8537, 0.0152], ["O", "1a", 0.7875, 0.4357, 0.8398], ["O", "1a", 0.7772, 0.0251, 0.7731], ["O", "1a", 0.8087, 0.5334, 0.1419], ["O", "1a", 0.9533, 0.5393, 0.5555], ["O", "1a", 0.9974, 0.2367, 0.0783]], "relaxed_in": "r²SCAN", "starting_structure": "a calculated one from the Alexandria database"}, "values": {"gap_slope_with_pressure_meV_per_GPa": 62.3, "gap_slope_with_log_volume_eV": -2.05, "least_direct_gap_slope_with_log_volume_eV": -2.09, "hydrostatic_bulk_modulus_GPa": 33.0}, "ground_state": {"method": "r²SCAN", "program": "dft", "energy_above_hull_meV_per_atom": 57, "band_gap_eV": 5.51, "magnetic_order": "none"}, "notes_on_the_results": {"notes": ["With 2% less and more volume (steps of 0.02 in ln V), and the shape and atoms relaxed, the pressure changes by +0.70 and −0.62 GPa, which is a bulk modulus of 33.0 GPa. Each 1% of volume changes a by 0.19%, b by 0.32% and c by 0.47%, and the angles too.", "The r²SCAN gap changes by +43 meV when squeezed and by −39 meV when stretched, so dE/d ln V is −2.05 eV and dE/dP is 62.3 meV per GPa.", "The least direct gap changes by +43 meV when squeezed and by −41 meV when stretched, so its dE/d ln V is −2.09 eV and its dE/dP is 63.4 meV per GPa."]}, "run_times": {"this_property": ["r²SCAN relaxation in a fixed cell, 11 runs (25 atoms, 128 k-points): from 44 s (4 steps) to 86 s (6 steps) on 16 vCPUs, summing to 12 min.", "r²SCAN single point with band energies, 3 runs (25 atoms, 32 k-points): from 18 s to 21 s (both of those: bands at 67 k-points) on 16 vCPUs (AMD EPYC), summing to 58 s.", "Together these used 3.5 vCPU-hours."]}}